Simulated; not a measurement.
{"formula": "EuCuSF", "space_group": "P4/nmm", "property": "band gap", "method": {"name": "HSE06, without phonons or spin–orbit coupling", "program": "our DFT code", "known_error": "In our tests on three rock-salt chalcogenides of divalent europium, HSE06's gap was 1 to 1.5 eV narrower than the measured one, and we have no test on its other compounds."}, "notes": ["With divalent europium this gap depends on the code: VASP's is usually about 0.3 eV narrower than our DFT code's.", "HSE06 with spin–orbit coupling isn't set up here for magnets.", "The remaining notes are on the crystal's structure and ground state.", "r²SCAN can make the volume of a compound of divalent Eu 5% too small.", "r²SCAN puts europium's filled 4f states too high, so the real gap may be much wider than r²SCAN's.", "r²SCAN can choose the wrong magnetic order, or give one to a crystal that really has none."], "caution": "The crystal's structure or ground state is in some doubt; see the notes after the results.", "values": {"band_gap_eV": 2.19, "gap_type": "direct", "valence_top_at": "Γ", "conduction_bottom_at": "Γ", "least_direct_gap_eV": 2.19, "band_gap_with_spin_orbit_eV": null}, "structure": {"origin_choice": 2, "cell": {"a": 3.897, "c": 8.602}, "sites": [["Eu", "2c", 0.25, 0.25, 0.3249], ["Cu", "2a", 0.75, 0.25, 0], ["S", "2c", 0.25, 0.25, 0.8359], ["F", "2b", 0.75, 0.25, 0.5]], "relaxed_in": "r²SCAN", "starting_structure": "a calculated one from the Materials Project"}, "ground_state": {"method": "r²SCAN", "program": "our DFT code", "energy_above_hull_meV_per_atom": 61, "band_gap_eV": 0.36, "magnetic_order": "ferromagnetic", "kind_of_order_is_decided_in_this_method": false}, "notes_on_the_results": {"notes": ["Both edges belong to the majority spin.", "The valence bands are as high at Z, to within 0.01 eV.", "The remaining notes are on the crystal's structure and ground state.", "Going by its formulas, the lowest mixture of competing phases holds more trivalent Eu than the crystal does. r²SCAN binds that ion too weakly, and so puts the crystal too low against that mixture.", "The magnetic order is undecided, since the lowest states are too close to rank with confidence.", "The gap depends on the order: in r²SCAN and on the same k-points, another state, with opposed spins and no net moment, has a gap that is 0.15 eV wider."]}, "run_times": {"this_property": ["Our DFT code, HSE06 single point with band energies (8 atoms, 64 k-points, bands at 1 k-point, spin-polarised): 38 s on 16 vCPUs (AMD EPYC)."]}}